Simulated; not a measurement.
{"formula": "Cs3HgCd2F9", "space_group": "P-3m1", "property": "Bader charges", "method": {"name": "r²SCAN, with Bader's analysis of the density", "program": "our DFT code", "known_error": "In our tests on over 100 crystals, our DFT code's and VASP's mean charges of an element differed by 0.01 e in the median, and by about 0.3 e at most, in perchlorates, where our DFT code's match a calculation with all the electrons."}, "notes": ["A Bader charge is not an oxidation state: in a salt it's usually smaller, and in an alloy it also counts how the atoms share the space.", "Our own script averages the atoms' charges, and gives any maximum of the density on a bond between two like atoms of a non-metal or metalloid to those atoms.", "The values leave out spin–orbit coupling.", "The remaining notes are on the crystal's structure and ground state.", "The gap of a halide in r²SCAN is typically 25 to 35% too narrow, by our tests."], "values": {"mean_charges_e": {"Cs": 0.92, "Hg": 1.31, "Cd": 1.5, "F": -0.78}, "mean_basin_volumes_Å3": {"Cs": 32.2, "Hg": 17.5, "Cd": 13.9, "F": 14.8}}, "structure": {"cell": {"a": 6.38, "c": 7.819}, "sites": [["Cs", "1a", 0, 0, 0], ["Cs", "2d", "1/3", "2/3", 0.3355], ["Hg", "1b", 0, 0, 0.5], ["Cd", "2d", "1/3", "2/3", 0.8386], ["F", "3e", 0.5, 0, 0], ["F", "6i", 0.1698, 0.8302, 0.6714]], "relaxed_in": "r²SCAN", "starting_structure": "a calculated one from the Alexandria database"}, "ground_state": {"method": "r²SCAN", "program": "our DFT code", "energy_above_hull_meV_per_atom": 0, "magnetic_order": "none"}, "run_times": {"this_property": ["Our DFT code, r²SCAN single point with Bader charges (15 atoms, 144 k-points): 22 s on 4 vCPUs (Intel Xeon)."]}}